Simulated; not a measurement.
{"material": "amorphous C₈₄Si₉O₇ at 2.307 g/cm³", "nominal_atomic_percent": {"C": 84.0, "O": 7.0, "Si": 9.0}, "how_its_cells_were_made": "Learned potentials (NEPs) cooled 6 melts of about 100 atoms (starting temperature 4500 to 4900 K) at 160 to 680 K/ps, at the stated density. Of several coolings of each, the amorphous one of lowest energy was annealed by the learned potential PET-MAD. The amorphous ones were 4 from NEP89. VASP, in r²SCAN+rVV10 without spin, then relaxed each glass's atoms at 0 K. Springs hindered gas molecules from forming while it was hot, and O from bonding to C or H. The density is an input. So fast a quench leaves far more dangling bonds than a real film has, and the composition may really crystallise or unmix.", "cell": "Number 3 of 4. One cell's values scatter about the glass's.", "atoms_in_the_cell": {"C": 84, "O": 7, "Si": 9}, "structure": {"method": "A learned potential's quench, last relaxed in r²SCAN+rVV10 by our DFT code.", "cubic_cell_side_angstrom": 9.962, "positions_angstrom": {"C": [[4.49, 4.87, 4.48], [2.49, 0.47, 6.46], [2.94, 5.89, 0.57], [9.63, 6.6, 9.58], [3.2, 7.28, 0.91], [6.51, 7.36, 0.93], [7.37, 0.28, 3.19], [3.51, 3.01, 9.16], [5.79, 9.19, 4.99], [8.56, 8.02, 4.8], [8.96, 3.63, 4.53], [0.47, 8.98, 0.13], [3.85, 3.14, 2.73], [0.6, 5.58, 4.56], [2.5, 7.53, 2.08], [7.12, 6.14, 4.28], [5.06, 2.63, 5.98], [2.7, 2.92, 1.71], [8.89, 2.23, 4.2], [4.13, 4.29, 3.44], [1.54, 3.98, 1.77], [8.94, 5.44, 0.2], [5.91, 7.89, 5.62], [0.51, 9.88, 1.28], [5.99, 6.6, 4.96], [4.28, 3.11, 6.99], [5.91, 9.89, 3.54], [0.17, 6.46, 8.26], [9.31, 9.32, 4.82], [5.29, 7.98, 6.98], [5.01, 5.66, 5.49], [2.27, 1.24, 0.16], [5.4, 8.47, 1.08], [1.04, 7.31, 7.65], [2.21, 9.02, 6.61], [9.64, 7.8, 0.35], [5.31, 0.06, 6.02], [4.98, 9.17, 2.55], [1.77, 6.36, 2.45], [3.98, 4.34, 8.88], [4.4, 4.42, 7.56], [2.99, 2.43, 0.33], [2.81, 1.08, 7.77], [1.23, 6.99, 6.31], [8.18, 9.47, 2.34], [4.29, 7.79, 0.3], [4.86, 1.27, 5.49], [2.07, 1.63, 2.39], [0.94, 3.6, 3.09], [9.65, 5.45, 7.16], [4.95, 6.82, 7.71], [1.52, 0.85, 1.28], [8.05, 5.63, 7.05], [1.64, 8.55, 7.87], [2.15, 0.56, 8.93], [6.25, 3.13, 5.31], [0.48, 5.91, 5.92], [0.24, 1.5, 4.15], [1.93, 8.0, 5.62], [4.78, 5.64, 6.92], [1.1, 2.28, 3.3], [3.52, 2.28, 7.93], [6.22, 6.53, 9.85], [4.25, 1.88, 3.16], [9.9, 0.09, 3.77], [6.51, 2.18, 4.32], [4.8, 6.71, 9.26], [7.87, 8.87, 7.89], [0.12, 4.32, 4.05], [5.32, 1.34, 4.03], [9.46, 9.96, 6.11], [2.03, 5.34, 1.55], [2.64, 8.41, 3.09], [1.39, 6.5, 3.8], [9.58, 9.78, 2.41], [5.23, 9.37, 7.32], [7.69, 1.58, 3.85], [8.08, 7.2, 3.8], [3.6, 9.49, 2.9], [8.71, 9.49, 7.12], [3.29, 0.9, 2.92], [1.37, 9.33, 8.99], [3.88, 5.52, 9.6], [1.99, 7.76, 4.24]], "O": [[8.7, 2.78, 7.77], [0.96, 2.8, 6.53], [5.94, 9.57, 0.34], [6.91, 1.31, 8.88], [8.87, 2.66, 0.43], [0.89, 3.69, 9.01], [6.78, 3.85, 9.21]], "Si": [[6.37, 9.77, 8.72], [0.92, 1.29, 5.91], [7.76, 7.49, 6.47], [0.0, 3.94, 0.42], [7.52, 4.57, 5.35], [7.46, 5.34, 9.08], [0.1, 3.65, 7.6], [7.81, 2.6, 9.13], [8.19, 7.67, 1.76]]}}, "density": {"method": "It's an input.", "g_per_cm3": 2.31}, "pressure": {"method": "The static pressure at that density, in r²SCAN+rVV10 by our DFT code.", "known_error": "It was within 1.5 GPa of VASP's in 19 films. It depends on the quench, and isn't a prediction of a deposited film's stress.", "gpa": -1.3}, "thermal_conductivity": {"method": "Calculated by the harmonic theory of Allen and Feldman, in r²SCAN+rVV10 without spin, by our plane-wave PAW DFT code. That relaxed the cell's atoms again at its volume, to 0.003 eV/Å, and found its force constants by perturbation theory, at 500 eV and the k-point (¼, ¼, ¼). They were interpolated to 4×4×4 wavevectors. The long-ranged forces of the Born charges are left out in this cell, where the filled and empty levels at that k-point, which may be a defect's, lie within 0.5 eV, and the levels there are smeared by 0.05 eV. A mode's diffusivity sums its couplings to the others by the heat flux, and we gave that sum's delta function a Gaussian's standard deviation of 2.5 meV, which is four spacings of the lower half of the modes. The modes have Bose–Einstein statistics, and the structure is frozen at every temperature. Anharmonicity, the long free paths of sound waves, any electrons' heat and a film's interfaces are left out.", "known_error": "It failed its check, and can read far too low. For 17 films of silicon nitride, silicon and carbon at room temperature, it gave a median 0.7 of the measured value, and 0.4 to 1.0 for eight in ten. It told them apart no better than one constant does. Hydrogenated silicon came out at a third of the measured value, and a bulk diamond-like carbon at under a tenth. Three carbon films read 0.8 to 1.5 at room temperature, and 0.4 to 0.9 at 100 K.", "cautions": ["Some of these results are doubtful; see the notes after them."], "at_300_k_w_per_m_k": 1.45, "along_x_y_and_z_at_300_k_w_per_m_k": [0.991, 1.81, 1.54], "by_temperature_w_per_m_k": {"100 K": 0.43, "150 K": 0.741, "200 K": 1.02, "250 K": 1.25, "300 K": 1.45, "400 K": 1.73, "500 K": 1.92, "600 K": 2.04}, "notes_on_the_results": {"cautions": ["In this cell, halving or doubling the Gaussian changes the value at 100 K by 12%."]}}, "notes_on_the_results": {"remarks": ["2 of the 6 melts ended with crystallites or stacked layers, and are left out."]}, "run_times": ["r²SCAN+rVV10 relaxation, perturbation theory and Allen–Feldman sums in our DFT code (100 atoms): 444 s on 16 vCPUs (AMD EPYC)."]}